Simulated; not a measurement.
{"formula": "NiSi64", "space_group": "P-43m", "property": "electric field gradients and quadrupole couplings", "method": {"name": "r²SCAN", "program": "dft", "known_error": "In our tests on 74 crystals, 83 quadrupole couplings of various elements lay typically 10% from the measured ones, and within 25% four times in five, though small ones can be far off."}, "notes": ["The gradients are for atoms at rest. Vzz is the tensor's principal value of largest size. A site's number counts its element's sites in the structure's order.", "The remaining notes are on the crystal's structure and ground state.", "In an intermetallic compound, boride, carbide or silicide of a transition metal, the gap in r²SCAN can be too wide as well as too narrow."], "caution": "Some of these results are doubtful; see the notes after them.", "values": {"sites": {"Ni": {"Vzz_1e21_V_per_m2": 0.0}, "Si1": {"Vzz_1e21_V_per_m2": -1.06, "asymmetry": 0.0, "Vzz_axis": "along ⟨111⟩ (along its bonds to Ni and Si)"}, "Si2": {"Vzz_1e21_V_per_m2": 0.98, "asymmetry": 0.0, "Vzz_axis": "along ⟨111⟩ (towards a neighbouring Si)"}, "Si3": {"Vzz_1e21_V_per_m2": 0.0}, "Si4": {"Vzz_1e21_V_per_m2": 0.01, "asymmetry": 0.0, "Vzz_axis": "along ⟨111⟩ (towards a neighbouring Si)"}, "Si5": {"Vzz_1e21_V_per_m2": 1.32, "asymmetry": 0.72, "Vzz_axis": "along ⟨100⟩"}, "Si6": {"Vzz_1e21_V_per_m2": -0.023, "asymmetry": 0.86, "Vzz_axis": "along ⟨100⟩"}, "Si7": {"Vzz_1e21_V_per_m2": -0.097, "asymmetry": 0.58, "Vzz_axis": "at 36° to its shortest bond (to Si)"}, "Si8": {"Vzz_1e21_V_per_m2": -0.159, "asymmetry": 0.96, "Vzz_axis": "towards a neighbouring Si"}, "Si9": {"Vzz_1e21_V_per_m2": 0.095, "asymmetry": 0.11, "Vzz_axis": "at 23° to its shortest bond (to Si)"}}}, "structure": {"cell": {"a": 10.888}, "sites": [["Ni", "1a", 0, 0, 0], ["Si", "4e", 0.1268, 0.1268, 0.1268], ["Si", "4e", 0.2513, 0.2513, 0.2513], ["Si", "4e", 0.625, 0.625, 0.625], ["Si", "4e", 0.7499, 0.7499, 0.7499], ["Si", "6f", 0.2493, 0, 0], ["Si", "6g", 0.2501, 0.5, 0.5], ["Si", "12h", 0.2496, 0.5, 0], ["Si", "12i", 0.125, 0.125, 0.6256], ["Si", "12i", 0.3753, 0.3753, 0.1247]], "relaxed_in": "r²SCAN", "starting_structure": "a calculated one from the Open Quantum Materials Database"}, "ground_state": {"method": "r²SCAN", "program": "dft", "energy_above_hull_meV_per_atom": 30, "magnetic_order": "none"}, "notes_on_the_results": {"notes": ["By Löwdin's projections, Si1's p orbital along the axis of Vzz holds 1.01 electrons, and the two across it 0.94 each on average; Si2's p orbital along the axis of Vzz holds 0.90 electrons, and the two across it 0.94 each on average; Si5's p orbital along the axis of Vzz holds 0.92 electrons, and the two across it 0.96 each on average. These counts move charge from anions to cations, so they compare only between sites with like neighbours, and to about 0.03 electron. In our tests an imbalance of under 0.2 electron followed the gradient poorly.", "At Si3, Vzz is under 0.005 in size, and is counted as zero.", "Where the asymmetry is near 1, Vzz's sign and axis say little."]}, "run_times": {"this_property": ["r²SCAN single point with electric field gradients (65 atoms, 32 k-points): 19 s on 16 vCPUs (AMD EPYC).", "r²SCAN single point (65 atoms, 32 k-points): 31 s on 16 vCPUs (AMD EPYC).", "Together these used 13 vCPU-minutes."]}}